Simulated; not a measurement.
{"formula": "MnFeAl4", "space_group": "P4/mmm", "property": "magnetocrystalline anisotropy and orbital moments", "method": {"name": "r²SCAN with spin–orbit coupling, in the projected form, by second variation, summed by tetrahedra, without the spins' canting", "program": "dft", "known_error": "On 20 ferromagnetic metals in our tests, given their measured structures and orders, it had the measured easy direction for 16 and the anisotropy constant within a factor of two for 10, but another order can reverse its sign. r²SCAN has no unique form for spins that can tilt. On 60 random magnets with small cells, in the DFT code but with smearing, older PAW data and coarser k-meshes, the spin–orbit part in its multicollinear form, which we trust less, differed from the projected form's by a median of 21%, and had the other sign for 6."}, "notes": ["In the calculated order, spins are opposed in all of the Fe–Fe pairs at 3.03 Å and in none of the Mn–Mn pairs at 3.03 Å. The real crystal's pattern can be another.", "The anisotropy is for 0 K, and includes the dipolar energy. We haven't tested the orbital moments against measurements.", "An element's sites are numbered as they come in the structure.", "The remaining notes are on the crystal's structure and ground state.", "r²SCAN puts the magnetic metals Cr, Fe and Co too low in energy beside many of their compounds, so one that has been made can seem unstable, most of all where that element is among its competing phases.", "r²SCAN can give a metal moments that are too large, or that the real one lacks, and can choose the wrong order."], "values": {"anisotropy_constant_MJ_per_m3": -0.47, "anisotropy_energy_meV_per_magnetic_atom": -0.12, "easy_plane_at_right_angles_to": "c", "direction_is_clear_of_the_k_point_error": true, "orbital_moments_μB": {"spins along c": {"Mn": 0.022, "Fe": 0.026}, "spins along a": {"Mn": 0.027, "Fe": 0.025}}}, "structure": {"cell": {"a": 3.03, "c": 8.708}, "sites": [["Mn", "1a", 0, 0, 0], ["Fe", "1d", 0.5, 0.5, 0.5], ["Al", "2g", 0, 0, 0.3519], ["Al", "2h", 0.5, 0.5, 0.1649]], "relaxed_in": "r²SCAN", "starting_structure": "a calculated one from the Open Quantum Materials Database"}, "ground_state": {"method": "r²SCAN", "program": "dft", "energy_above_hull_meV_per_atom": 35, "magnetic_order": "antiferromagnetic"}, "notes_on_the_results": {"notes": ["Spin–orbit coupling is added to the collinear state by second variation. In r²SCAN the spin moments within atomic spheres are Mn ±2.88; Fe ±1.02; Al2 ±0.08 and ±0.05 μB. The magnetic atoms are taken to be those of Mn and Fe.", "The spins lie in the plane at right angles to c. Along c they cost 0.118 meV per magnetic atom more, so K = −0.47 MJ/m³, to within about 0.02 from the k-points and how they are summed.", "In meV per magnetic atom, the energy along a less that along c is made of −0.064 from spin–orbit coupling in second variation with smearing, −0.006 from removing the smearing and −0.048 from the dipolar fields between the atoms (without a sample's shape). Half the change in each element's spin–orbit energy is Mn −0.064, Fe +0.003, Al −0.004. That splits what two elements cause together equally between them, and would add up to the first part if second order were exact.", "Orbital moments are means over a site's atoms, projected on orthogonalised (Löwdin) atomic orbitals, in second variation, and positive where parallel to the atom's spin.", "The dipolar part is summed over the spin density of the run without spin–orbit coupling. It leaves out each atom's field on itself, taking an atom to be all the points that lie nearest to it. With touching spheres as the atoms, it would be −0.047 meV per magnetic atom, in place of −0.048.", "In its projected form, r²SCAN sees the spin density only along the direction that is being tested, so a tilt of the spins away from that direction has no exchange field. Symmetry lets the spins cant when they lie along some of these directions. The projected form leaves out the energy of that canting, which can exceed the whole anisotropy, and reverse its sign.", "The finest k-mesh has 1,152 points. The directions' energies are summed on it by tetrahedra, which have no smearing but converge more slowly with the k-mesh. The density, the spin and orbital moments and the elements' shares have a Gaussian smearing of 0.1 eV. The PAW data and the cutoff, of 561 eV, are the defaults of the DFT code."]}, "run_times": {"this_property": ["r²SCAN single point (24 atoms, 144 k-points, spin-polarised): 2.9 min on 4 vCPUs (Intel Xeon).", "NumPy and SciPy, dipolar sum over the spin density: 50 s on 4 vCPUs (Intel Xeon).", "r²SCAN single point with force-theorem magnetic anisotropy, continued from the converged state (24 atoms, 144 k-points, 1,152-point k-mesh for the non-self-consistent bands, spin-polarised): 32 min on 4 vCPUs (Intel Xeon).", "Together these used 2.4 vCPU-hours."]}}